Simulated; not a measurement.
{"formula": "Sr3Ni2As3", "space_group": "Cmcm", "property": "electric field gradients and quadrupole couplings", "method": {"name": "r²SCAN", "program": "our DFT code", "known_error": "In our tests on 74 crystals, 83 quadrupole couplings of various elements lay typically 10% from the measured ones, and within 25% four times in five, though small ones can be far off."}, "notes": ["The gradients are for atoms at rest. Vzz is the tensor's principal value of largest size. A coupling is the size of eQVzz/h, for the isotope's tabulated quadrupole moment Q (Stone, IAEA, INDC(NDS)-0833, 2021). A site's number counts its element's sites in the structure's order.", "The gradient at Ni is less sure than the known error says. In our repeats of gradients over 0.3 × 10²¹ V/m² that passed our other checks, our DFT code's and VASP's sizes differed by over a quarter at 17 of 48 sites of Ni and 12 of 44 of Ir, against 4% of all others."], "caution": "Some of these results are doubtful; see the notes after them.", "structure": {"cell": {"a": 4.16, "b": 11.265, "c": 15.718}, "sites": [["Sr", "4c", 0, 0.0494, 0.25], ["Sr", "8f", 0, 0.3524, 0.0919], ["Ni", "8f", 0, 0.3647, 0.6224], ["As", "4c", 0, 0.7557, 0.25], ["As", "8f", 0, 0.0816, 0.0593]], "relaxed_in": "r²SCAN", "starting_structure": "a calculated one from the Alexandria database"}, "values": {"sites": {"Sr1": {"Vzz_1e21_V_per_m2": -5.45, "asymmetry": 0.27, "isotope": "87Sr", "quadrupole_coupling_size_MHz": 40.2, "highest_NQR_line_MHz": 6.66}, "Sr2": {"Vzz_1e21_V_per_m2": -3.96, "asymmetry": 0.24, "isotope": "87Sr", "quadrupole_coupling_size_MHz": 29.2, "highest_NQR_line_MHz": 4.84}, "Ni": {"Vzz_1e21_V_per_m2": 2.53, "asymmetry": 0.45, "isotope": "61Ni", "quadrupole_coupling_size_MHz": 9.91, "highest_NQR_line_MHz": 5.12}, "As1": {"Vzz_1e21_V_per_m2": -5.54, "asymmetry": 0.36, "Vzz_axis": "along b", "isotope": "75As", "quadrupole_coupling_size_MHz": 41.6, "highest_NQR_line_MHz": 21.3}, "As2": {"Vzz_1e21_V_per_m2": 21.1, "asymmetry": 0.39, "Vzz_axis": "towards a neighbouring As", "isotope": "75As", "quadrupole_coupling_size_MHz": 159, "highest_NQR_line_MHz": 81.4}}}, "ground_state": {"method": "r²SCAN", "program": "our DFT code", "energy_above_hull_meV_per_atom": 92, "magnetic_order": "none"}, "notes_on_the_results": {"notes": ["By Löwdin's projections, As1's p orbital along the axis of Vzz holds 1.38 electrons, and the two across it 1.30 each on average; As2's p orbital along the axis of Vzz holds 1.04 electrons, and the two across it 1.38 each on average. These counts move charge from anions to cations, so they compare only between sites with like neighbours, and to about 0.03 electron. In our tests such counts followed large changes of a gradient, but not always those of about 10%.", "At Sr1, Sr2 and Ni, a coarser mesh of k-points may change the gradient by up to a quarter, or by 0.04 × 10²¹ V/m² where it is small."]}, "run_times": {"this_property": ["Our DFT code, r²SCAN single point with electric field gradients, 2 runs (16 atoms): 24 s (288 k-points) and 40 s (576 k-points) on 16 vCPUs (Intel Xeon).", "Our DFT code, r²SCAN single point (16 atoms, 288 k-points): 29 s on 16 vCPUs (Intel Xeon).", "Together these used 25 vCPU-minutes."]}}